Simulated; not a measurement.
{"formula": "Ba2Ag4In3Sn", "space_group": "P-4m2", "property": "Bader charges", "method": {"name": "r²SCAN, with Bader's analysis of the density", "program": "our DFT code", "known_error": "In our tests on over 100 crystals, our DFT code's and VASP's mean charges of an element differed by 0.01 e in the median, and by about 0.3 e at most, in perchlorates, where our DFT code's match a calculation with all the electrons."}, "notes": ["Sites are numbered by element in the order of the structure's list, and are given only where an element's atoms differ by 0.05 e or more.", "A Bader charge is not an oxidation state: in a salt it's usually smaller, and in an alloy it also counts how the atoms share the space.", "Our own script averages the atoms' charges, and gives any maximum of the density on a bond between two like atoms of a non-metal or metalloid to those atoms.", "Electrons between the atoms, as in an electride, count as an atom's unless the density has a maximum there.", "The values leave out spin–orbit coupling."], "values": {"mean_charges_e": {"Ba": 1.29, "Ag": -0.6, "In": 0.01, "Sn": -0.21}, "charges_of_unlike_sites_e": {"Ag1": -0.56, "Ag2": -0.56, "Ag3": -0.64}, "mean_basin_volumes_Å3": {"Ba": 28.5, "Ag": 26.0, "In": 26.5, "Sn": 29.4}}, "structure": {"cell": {"a": 4.862, "c": 11.427}, "sites": [["Ba", "2g", 0, 0.5, 0.2479], ["Ag", "1a", 0, 0, 0], ["Ag", "1b", 0.5, 0.5, 0], ["Ag", "2g", 0, 0.5, 0.6341], ["In", "1c", 0.5, 0.5, 0.5], ["In", "2g", 0, 0.5, 0.8804], ["Sn", "1d", 0, 0, 0.5]], "relaxed_in": "r²SCAN", "starting_structure": "a calculated one from the Alexandria database"}, "ground_state": {"method": "r²SCAN", "program": "our DFT code", "energy_above_hull_meV_per_atom": 48, "magnetic_order": "none"}, "run_times": {"this_property": ["Our DFT code, r²SCAN single point with Bader charges (10 atoms, 294 k-points): 28 s on 4 vCPUs (AMD EPYC)."]}}